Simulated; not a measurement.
{"formula": "La2Cu4SnGe3", "space_group": "P-4m2", "property": "relaxed structure and formation energy", "method": {"name": "r²SCAN", "program": "dft", "known_error": "On alloys and other crystals with few anions or none in our tests, it missed measured formation enthalpies by 0.05 eV per atom and volumes by 1.5% on average. Its competing phases and elements may have used any of our builds. Put on one zero, their energies agreed within 0.13 meV per atom in nine of ten, but about one magnetic run in fifty ended in another state."}, "notes": ["A learned potential took the relaxation's first steps, and DFT finished it. No distortion of lower symmetry was looked for, except any that an order of spins or orbitals brings, so the crystal may be unstable against one.", "The values with spin–orbit coupling rest on a further run, with no atom moved. All the others leave it out.", "The hull is built from a list of measured and predicted phases of these elements, in the same method. Most of those were relaxed by a learned potential and then loosely by DFT, which in a few left the potential's cell as it was.", "In our tests the cohesive energies of 22 transition metals missed by 0.4 eV per atom on average, and a compound carries its elements' errors in proportion.", "The states at the Fermi level are averaged over about 0.1 eV.", "A label such as Cu1 counts that element's sites, in the structure's order.", "The formation energy is relative to double hcp La, fcc Cu, grey Sn and diamond Ge.", "Our list of phases has no other structure of this formula, so none was compared.", "r²SCAN puts grey tin, the reference for Sn, about 0.1 eV per atom too far below white tin, the metal (against the real difference in Mehl et al., arXiv:2010.07168). So a metal's formation energy can be about 0.1 eV too high for each Sn atom, as our fit to measured intermetallics also finds, with a wide scatter. That changes its energy above the hull only where elemental Sn is a competing phase."], "structure": {"cell": {"a": 4.293, "c": 10.259}, "sites": [["La", "2g", 0, 0.5, 0.2334], ["Cu", "1a", 0, 0, 0], ["Cu", "1b", 0.5, 0.5, 0], ["Cu", "2g", 0, 0.5, 0.6417], ["Sn", "1c", 0.5, 0.5, 0.5], ["Ge", "1d", 0, 0, 0.5], ["Ge", "2g", 0, 0.5, 0.877]], "relaxed_in": "r²SCAN", "before_relaxation": {"source": "a calculated one from the Alexandria database", "space_group": "P-4m2", "cell": {"a": 4.308, "c": 10.38}, "sites": [["La", "2g", 0, 0.5, 0.2342], ["Cu", "1a", 0, 0, 0], ["Cu", "1b", 0.5, 0.5, 0], ["Cu", "2g", 0, 0.5, 0.643], ["Sn", "1c", 0.5, 0.5, 0.5], ["Ge", "1d", 0, 0, 0.5], ["Ge", "2g", 0, 0.5, 0.876]]}}, "values": {"formation_energy_eV_per_atom": -0.542, "energy_above_hull_meV_per_atom": 33, "cohesive_energy_eV_per_atom": 4.38, "band_gap_eV": 0.0, "states_at_fermi_level_per_eV_per_atom": 0.36, "unenhanced_sommerfeld_coefficient_mJ_per_K2_per_mol_of_atoms": 0.86, "density_g_per_cm3": 7.63, "volume_Å3_per_atom": 18.91, "magnetic_order": "none", "formation_energy_with_spin_orbit_eV_per_atom": -0.543, "band_gap_with_spin_orbit_eV": 0.0, "states_at_fermi_level_with_spin_orbit_per_eV_per_atom": 0.36, "dimensions_of_bonding": 3, "is_polar": false, "nearest_neighbours_Å": {"Cu–Ge": 2.41, "Cu–Sn": 2.59, "La–Cu": 3.22}, "neighbours": {"La": "8 Cu (4 at 3.22 and 4 at 3.30 Å), 6 Ge (4 at 3.24 and 2 at 3.48 Å) and 2 Sn at 3.48 Å [1 more Ge at 3.66 Å]", "Cu1 and Cu2": "4 Ge at 2.49 Å, 4 Cu at 3.04 Å and 4 La at 3.22 Å", "Cu3": "3 Ge (1 at 2.41 and 2 at 2.59 Å), 2 Sn at 2.59 Å and 4 La at 3.30 Å", "Sn": "4 Cu at 2.59 Å, 4 Ge at 3.04 Å and 4 La at 3.48 Å [distorted cuboctahedron]", "Ge1": "4 Cu at 2.59 Å, 4 Sn at 3.04 Å and 4 La at 3.48 Å [distorted cuboctahedron]", "Ge2": "5 Cu (1 at 2.41 and 4 at 2.49 Å) and 4 La at 3.24 Å [1 more La at 3.66 Å]"}, "shortest_distances_of_other_pairs_Å": {"Ge–Ge": 3.95}, "lowest_mixture_of_other_formulas": [{"formula": "LaCu2Ge2", "space_group": "I4/mmm", "share_of_atoms": 0.75, "formation_energy_eV_per_atom": -0.601, "structure_is_from": "the Materials Project"}, {"formula": "LaCu2Sn2", "space_group": "P4/nmm", "share_of_atoms": 0.25, "formation_energy_eV_per_atom": -0.501, "structure_is_from": "the Materials Project"}], "energy_above_that_mixture_meV_per_atom": 33}, "notes_on_the_results": {"notes": ["No lower state came from starting with parallel or opposed spins."]}, "run_times": {"relaxation_and_ground_state": ["The learned potential PET-MAD, first guess at the structure, which DFT may not use (10 atoms): 9 s on 4 vCPUs (Intel Xeon).", "r²SCAN single point, 8 runs (10 atoms): from 11 s (196 k-points, light settings) to 31 s (192 k-points, spin-polarised, light settings) on 4 vCPUs (AMD EPYC), summing to 2.6 min.", "r²SCAN single point, 4 runs (20 atoms, spin-polarised, light settings): from 20 s (98 k-points) to 28 s (96 k-points) on 16 vCPUs (AMD EPYC), summing to 92 s.", "r²SCAN relaxation (10 atoms, 196 k-points, 5 steps): 30 s on 4 vCPUs (AMD EPYC).", "r²SCAN relaxation (10 atoms, 486 k-points, 4 steps): 18 s on 16 vCPUs (AMD EPYC).", "r²SCAN single point with band energies (10 atoms, 256 k-points, bands at 126 k-points): 14 s on 16 vCPUs (AMD EPYC).", "r²SCAN single point with density of states (10 atoms, 147 k-points, 1,176-point k-mesh for the density of states): 29 s on 4 vCPUs (AMD EPYC).", "r²SCAN+SOC single point with density of states (10 atoms, 147 k-points, 1,176-point k-mesh for the density of states): 47 s on 16 vCPUs (AMD EPYC).", "Together these used 61 vCPU-minutes."]}}